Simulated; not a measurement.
{"formula": "Zr3Zn3Al", "space_group": "Imm2", "property": "a calculation that gave no result", "of": {"calculation": "the spins' linear response", "settings": {"transition": "Curie", "functional": "r2SCAN"}}, "method": {"name": "the spins' linear response, for the crystal as relaxed in r²SCAN", "program": "dft"}, "caution": "The crystal's structure or ground state is in some doubt; see the notes after the results.", "structure": {"cell": {"a": 3.294, "b": 4.213, "c": 18.446}, "sites": [["Zr", "2a", 0, 0, 0], ["Zr", "2a", 0, 0, 0.3994], ["Zr", "2b", 0, 0.5, 0.1969], ["Zn", "2a", 0, 0, 0.558], ["Zn", "2a", 0, 0, 0.8399], ["Zn", "2b", 0, 0.5, 0.6307], ["Al", "2b", 0, 0.5, 0.7655]], "relaxed_in": "r²SCAN", "starting_structure": "a calculated one from the Alexandria database"}, "ground_state": {"method": "r²SCAN", "program": "dft", "energy_above_hull_meV_per_atom": 56, "magnetic_order": "ferromagnetic", "kind_of_order_is_decided_in_this_method": false}, "notes_on_the_results": {"notes": ["The calculation in r²SCAN gave no ordering temperature. The response couldn't be completed, as happens where a moment dies on the finer mesh or the state is unstable, so there are no values.", "The remaining notes are on the crystal's structure and ground state.", "The magnetic order is undecided, since the lowest states are too close to rank with confidence. DFT often gives a metal weak moments that the real one lacks, so this one's may not be real."]}, "run_times": {"this_calculation": ["r²SCAN single point (7 atoms, 128 k-points, spin-polarised, light settings): 21 s on 4 vCPUs (Intel Xeon).", "r²SCAN single point with exchange couplings, stopped by an error (7 atoms, 675 k-points, spin-polarised): 66 s on 16 vCPUs (AMD EPYC).", "Together these used 19 vCPU-minutes."]}}